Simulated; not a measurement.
{"formula": "Dy5Tl3", "space_group": "P6_3/mcm", "property": "orbital make-up of the electronic states", "method": {"name": "r²SCAN, with Löwdin's projections of the states", "program": "our DFT code", "known_error": "In our tests on 61 crystals, our DFT code and VASP agreed within 0.05 eV on a centre and 1 point on a share nine times in ten, but another choice of orbitals often changes a share by 10 to 60% of itself, and typically moves a centre by 0.1 eV, or by 0.3 for an early metal's d and 0.7 for a metal's p."}, "notes": ["Our DFT code projects the states on free atoms' orbitals, made orthogonal by Löwdin's method, and our own script averages over energy, so counts and shares are approximate.", "A shell's centre is the mean energy of the middle 80% of its filled states, over all its element's atoms, and its marks are the means around their 10% and 90% points. Its count includes its share of the bonds, so a formally empty shell has one too.", "Energies are from the Fermi level, and states are counted down to −17 eV. A shell may have gaps between its marks, so its centre is a mean and needn't be a level. Weight in a distant band can pull a mark far out, and the centre too.", "Densities of states are of both spins, and are converged to about 5%, except beside narrow peaks and in dips. Those at the Fermi level are averaged over about 0.1 eV, so beside a steep edge they take in its tail.", "The rest of the states lies in shells that aren't named, such as most elements' outer s, or in no orbital, as between the atoms. Most metals' empty p shells aren't projected on, so their neighbours' counts and shares take in part of that weight.", "The d shell of Dy is wide enough to take in part of the neighbours' states, so its weight in the filled states and at the Fermi level can be too high.", "These states are calculated without spin–orbit coupling, which would split Tl 6p.", "The remaining notes are on the crystal's structure and ground state.", "Dy is calculated as trivalent, with its 4f electrons held in the core, so their moment and levels are left out. Its PAW file is pslibrary's, regenerated with an added f projector that was set by agreement with VASP.", "The ground state's values with spin–orbit coupling are our DFT code's without it, plus the changes that VASP finds in r²SCAN, since our DFT code can't add it with our PAW files that hold 4f electrons in the core."], "values": {"filled_shells": {"Dy 5d": {"electrons_per_atom": 1.9, "centre_eV": -1.31, "lower_mark_eV": -5.8, "upper_mark_eV": -0.1}, "Tl 6s": {"electrons_per_atom": 1.3, "centre_eV": -6.7, "lower_mark_eV": -7.6, "upper_mark_eV": -4.6}, "Tl 6p": {"electrons_per_atom": 2.5, "centre_eV": -1.34, "lower_mark_eV": -3.4, "upper_mark_eV": -0.2}}, "states_at_the_fermi_level_per_eV_per_atom": 1.07, "mean_states_per_eV_per_atom_in_ranges_from_the_fermi_level": {"−1.5 to 0 eV": 0.98, "−0.3 to 0 eV": 1.42, "0 to 0.3 eV": 0.67, "0 to 1.5 eV": 0.71}, "shares_at_the_fermi_level_percent": {"Dy 5d": 62, "Tl 6p": 32, "Tl 6s": 1, "the rest": 5}, "states_at_the_fermi_level_per_eV_per_atom_of_its_element": {"Dy 5d": 1.07, "Tl 6s": 0.019, "Tl 6p": 0.93}}, "structure": {"cell": {"a": 8.959, "c": 6.639}, "sites": [["Dy", "4d", "1/3", "2/3", 0], ["Dy", "6g", 0.2367, 0, 0.25], ["Tl", "6g", 0.5976, 0, 0.25]], "relaxed_in": "r²SCAN", "starting_structure": "a calculated one from the Materials Project"}, "ground_state": {"method": "r²SCAN", "program": "our DFT code", "energy_above_hull_meV_per_atom": 15, "magnetic_order_without_4f_moments": "none"}, "notes_on_the_results": {"notes": ["Within 1.5 eV of the Fermi level the density of states, per eV and atom and averaged over about 0.1 eV, is highest (1.59) at −0.15 eV. It stays above half of that from −0.83 to +0.08 eV. Within 1.5 eV of the Fermi level it is lowest (0.39) at +0.40 eV.", "The remaining notes are on the crystal's structure and ground state.", "Its lanthanide's own metal may have a lower magnetic order or stacking than we have counted, which could raise the energy above the hull slightly.", "In r²SCAN the crystal came out without moments, but a metal with much Dy can have a lower state with weak 5d moments, as the element has. Its formation energy, and any height above the hull, would then be slightly too high."]}, "run_times": {"this_property": ["Our DFT code, r²SCAN single point with density of states (16 atoms, 150 k-points, 810-point k-mesh for the density of states): 41 s on 16 vCPUs (AMD EPYC)."]}}